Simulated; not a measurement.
{"step": "CF2O* → CF2* + O*", "face": "Ir(111)", "about": "Part of a network of reactions for the thermal atomic layer deposition of Ir on itself. The slab was cut from the crystal at rev-vdW-DF2's lattice (a = 3.859 Å), and is 11.1 Å thick, with its lowest 67% of atoms held. In rev-vdW-DF2's tests of this slab with Cl, CO and an adatom, a finer k-mesh than the energies' moved an energy of adsorption by up to 0.02 eV (1.0%), a wider cell (where the site was the same) by 0.05 eV (2.3%), and more held layers by 0.06 eV (2.9%), where the percentages are of those energies' mean size.", "method": "Plane-wave PAW DFT in our DFT code. rev-vdW-DF2 made the structures and vibrations, from starts that learned potentials proposed, and r²SCAN+rVV10, optB88-vdW and RPBE are single points on those structures. optB88-vdW is close kin to rev-vdW-DF2, so their agreement shows little, and RPBE has no dispersion, so it binds large fragments too weakly. A star marks what is adsorbed. Each fragment is alone in its cell on a clean face, where a film that grows is crowded and rough. Energies are electronic, with no zero-point energy unless they say so. The slab is Ir96, with its lowest 64 atoms held, in a cell of 1.03 nm² by 27.5 Å, with a dipole correction. Its k-mesh is 2×2 shifted for structures and 3×3 shifted for energies, which are extrapolated from a Gaussian smearing of 0.2 eV. Each energy had a search for lower electronic states. rev-vdW-DF2's also tested for a magnet, and the other methods have spin only where it found one. Wavenumbers are with the slab held still, so by the reduced mass the stretch of a bond to one of its atoms is too low, by up to about half where that atom is much the lighter. Reactants and products are each at their lowest found, and apart, from runs that aren't among those timed here. Free molecules and solids were relaxed in rev-vdW-DF2 too, in cells and meshes of their own, and each method has one cutoff for them and the slab. Atoms count as bonded within 1.22 times the sum of their covalent radii plus 0.1 Å, and hollows of different stacking aren't told apart.", "search": "The learned potential PET-MAD began 18 scans and 40 guesses with the bonds half made, and refined the lowest, which it also tried at 24 other places. Another learned potential climbed from 32 copies of the lowest tops. DFT tried 1 of the lowest paths, and a lower one may exist. Moves between sites and conformers are taken to be faster than the step. One calculator jumped between all these structures, which is the likely cause of any warning on its trajectory's energy.", "known_errors": ["Against 15 barriers of small molecules on Ru, Rh, Ir and NiAl, derived from measurements (three are those of functionals that match molecular beams, one of them RPBE), the mean absolute error was 0.41 eV (46% of the mean size) in rev-vdW-DF2, 0.50 (55%) in r²SCAN+rVV10, 0.35 (39%) in optB88-vdW and 0.16 (18%) in RPBE. On average rev-vdW-DF2 put the 7 from the gas 0.56 eV (77%) too low, the 5 splittings on the surface 0.29 eV (31%) too low and the 3 recombinations 0.28 eV (22%) too high. In rev-vdW-DF2, 29 differences between them of over 0.2 eV (0.87 on average) were 58% off, and 86% had the right sign. So rev-vdW-DF2 missed our pass mark (0.2 eV and 25%, with differences under 50% off and 85% right in sign). RPBE met it. Trends between faces are barely tested. No measured case had a halogen, a precursor or a large ligand, or was on Mo or a silicide.", "A random 162 steps were searched again on PET-MAD alone, about three times as hard and from another seed. In rev-vdW-DF2 its top was over 0.1 eV lower (about 14% of a typical barrier) in 24, and that much higher in 11. Only 10 of the lower ones were converged saddles that lead to the products, and those were at most 0.5 eV lower.", "As a test of the program alone, VASP made r²SCAN+rVV10 single points on the same structures for 1099 steps of smaller fragments without spin. Its barriers differed from our DFT code's by a mean 0.004 eV (0.6% of their mean size), and by at most 0.03."], "outcome": "The top is a saddle that was converged on DFT's forces, with a negative curvature along its mode. DFT relaxations from its two sides gave the structures before and after it. Those could stop at 0.05 eV/Å, so either may be a shelf and no true minimum.", "top_above_the_reactants_eV": {"rev-vdW-DF2": 0.78, "r²SCAN+rVV10": 0.85, "optB88-vdW": 0.77, "RPBE": 0.76, "range": "0.09 eV, 11% of their mean size (0.08 eV without RPBE)"}, "top_above_the_free_molecule_eV": {"rev-vdW-DF2": 0.3, "r²SCAN+rVV10": 0.08, "optB88-vdW": 0.28, "RPBE": 1.2, "range": "1.12 eV, 241% of their mean size (0.22 eV without RPBE)", "signs": "agree"}, "reaction_energy_eV": {"rev-vdW-DF2": 0.01, "r²SCAN+rVV10": 0.03, "optB88-vdW": 0.02, "RPBE": 0.03, "range": "0.02 eV, of values near zero (0.02 eV without RPBE)", "signs": "too near zero to tell"}, "rates": {"about": "By transition-state theory, at kT/h over the highest in free energy of the top and the two sides, with no tunnelling, diffusion or count of equivalent paths. Where two fragments meet, a constant is per site, and is to be multiplied by both coverages. The adsorbate's atoms vibrate harmonically on a rigid slab, with imaginary modes and those under 50 cm⁻¹ raised to that, which understates the entropy of what is loosely bound.", "°C": [200, 300, 400], "forward": {"rev-vdW-DF2_zero_point_change_to_the_top_eV": -0.04, "rev-vdW-DF2_prefactor_over_the_top_at_300_°C_per_s": "9.9e+12", "log10_rate_constant_per_s": {"rev-vdW-DF2": [5.1, 6.5, 7.5], "r²SCAN+rVV10": [4.3, 5.9, 7.0], "optB88-vdW": [5.2, 6.6, 7.6], "RPBE": [5.3, 6.7, 7.7], "range": [1.0, 0.8, 0.7], "range_without_RPBE": [0.9, 0.7, 0.6]}}, "backward": {"rev-vdW-DF2_zero_point_change_to_the_top_eV": 0.0, "rev-vdW-DF2_prefactor_over_the_top_at_300_°C_per_s": "8.5e+12", "log10_rate_constant_per_s": {"rev-vdW-DF2": [4.7, 6.2, 7.2], "r²SCAN+rVV10": [4.2, 5.7, 6.8], "optB88-vdW": [4.9, 6.3, 7.3], "RPBE": [5.1, 6.5, 7.5], "range": [0.9, 0.8, 0.7], "range_without_RPBE": [0.7, 0.6, 0.5]}}, "from_the_gas": {"about": "Of an ideal gas that is trapped at every collision, and then either leaves or takes this step, on 15 sites a nm².", "collisions_per_site_and_s_at_10_Pa": [9900.0, 9000.0, 8300.0], "log10_chance_per_collision": {"rev-vdW-DF2": [-7.7, -7.0, -6.6], "r²SCAN+rVV10": [-5.3, -5.1, -4.9], "optB88-vdW": [-7.5, -6.9, -6.4], "RPBE": [-17.3, -14.9, -13.3], "range": [12.0, 9.8, 8.4], "range_without_RPBE": [2.4, 1.9, 1.7]}}}, "in_rev-vdW-DF2": {"apart": {"CF2O*": "O to 2 Ir; C to 1 Ir", "CF2*": "C to 2 Ir", "O*": "O to 3 Ir"}, "along_the_path": {"before": {"eV_against_the_top_on_the_structures_mesh": -0.7, "parting_O1–C2_Å": 1.4, "bonded": "O to 2 Ir; C to 1 Ir"}, "top": {"eV_against_the_top_on_the_structures_mesh": 0.0, "parting_O1–C2_Å": 2.07, "bonded": "O to 2 Ir; C to 1 Ir"}, "after": {"eV_against_the_top_on_the_structures_mesh": -0.79, "parting_O1–C2_Å": 3.31, "bonded": "O to 3 Ir; C to 1 Ir"}}, "at_the_top": {"bonds_to_the_slab_Å": {"O1–Ir(s)": [2.03, 2.03], "C2–Ir(s)": [1.95]}, "own_bonds_Å": {"C2–F3": 1.32, "C2–F4": 1.32}, "bader_charge_e": -0.73, "bader_charges_e": {"O1": -0.74, "C2": 1.27, "F3": -0.63, "F4": -0.63}, "work_function_eV": {"clean": 5.75, "with_it": 5.73}, "d_band_centre_of_the_bonded_atoms_when_clean_eV": -2.13, "largest_move_of_a_slab_atom_Å": 0.16, "wavenumbers_cm-1": "376i 78 117 148 289 289 350 382 555 651 1121 1143", "structure_Å": "O1 0.00 0.00 1.58; C2 1.75 -1.01 2.04; F3 1.22 -1.93 2.82; F4 2.28 -0.09 2.82; Ir(s) -0.65 -1.20 0.07; Ir(s) 0.72 1.16 0.07; Ir(s) 2.16 -1.25 0.15"}}, "notes": ["In RPBE the reactant lies above the free molecule at this structure, so that method's rates here mean little.", "No barrier was sought between the gas and its adsorbed state."], "run_times": ["a search for a fragment's poses with the learned potential PET-MAD (100 atoms): 198 s on 16 vCPUs (AMD EPYC).", "a search for a step's saddles with the learned potential PET-MAD (100 atoms): 1,223 s on 16 vCPUs (Intel Xeon).", "rev-vdW-DF2 search for a saddle and its ends in our DFT code, with the learned potential PET-MAD choosing the steps (100 atoms): 541 s on 16 vCPUs (AMD EPYC).", "rev-vdW-DF2 relaxation of a slab in our DFT code (96 atoms): 58 s on 16 vCPUs (AMD EPYC).", "rev-vdW-DF2 single point on a slab in our DFT code, with a search for lower electronic states, 3 runs (96 to 100 atoms): 30 to 1,538 s each on 16 vCPUs (AMD EPYC, Intel Xeon).", "r²SCAN+rVV10 single point on a slab in our DFT code, with a search for lower electronic states, 2 runs (96 to 100 atoms): 206 to 264 s each on 16 vCPUs (AMD EPYC).", "optB88-vdW single point on a slab in our DFT code, with a search for lower electronic states, 2 runs (96 to 100 atoms): 52 to 76 s each on 16 vCPUs (AMD EPYC).", "RPBE single point on a slab in our DFT code, with a search for lower electronic states, 2 runs (96 to 100 atoms): 39 to 181 s each on 16 vCPUs (AMD EPYC, Intel Xeon).", "searches for saddles and their ends with a learned potential, and not DFT (100 atoms): 15 s on one shared H100.", "rev-vdW-DF2 force constants of an adsorbate by finite differences in our DFT code (100 atoms): 634 s on 16 vCPUs (AMD EPYC)."]}